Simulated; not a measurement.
{"formula": "Sr2AgZn", "space_group": "Amm2", "property": "electric field gradients and quadrupole couplings", "method": {"name": "r²SCAN", "program": "dft", "known_error": "In our tests on 74 crystals, 83 quadrupole couplings of various elements lay typically 10% from the measured ones, and within 25% four times in five, though small ones can be far off."}, "notes": ["The gradients are for atoms at rest. Vzz is the tensor's principal value of largest size. A coupling is the size of eQVzz/h, for the isotope's tabulated quadrupole moment Q (Stone, IAEA, INDC(NDS)-0833, 2021). A site's number counts its element's sites in the structure's order."], "caution": "Some of these results are doubtful; see the notes after them.", "values": {"sites": {"Sr1": {"Vzz_1e21_V_per_m2": 1.58, "asymmetry": 0.92, "isotope": "87Sr", "quadrupole_coupling_size_MHz": 11.7, "highest_NQR_line_MHz": 1.8}, "Sr2": {"Vzz_1e21_V_per_m2": -1.62, "asymmetry": 0.4, "isotope": "87Sr", "quadrupole_coupling_size_MHz": 11.9, "highest_NQR_line_MHz": 1.96}, "Ag": {"Vzz_1e21_V_per_m2": 6.23, "asymmetry": 0.93}, "Zn": {"Vzz_1e21_V_per_m2": 2.82, "asymmetry": 0.57, "Vzz_axis": "along b", "isotope": "67Zn", "quadrupole_coupling_size_MHz": 8.32, "highest_NQR_line_MHz": 2.36}}}, "structure": {"cell": {"a": 4.633, "b": 4.573, "c": 11.939}, "sites": [["Sr", "2a", 0, 0, 0], ["Sr", "2b", 0.5, 0, 0.2839], ["Ag", "2a", 0, 0, 0.7014], ["Zn", "2b", 0.5, 0, 0.5807]], "relaxed_in": "r²SCAN", "starting_structure": "a calculated one from the Open Quantum Materials Database"}, "ground_state": {"method": "r²SCAN", "program": "dft", "energy_above_hull_meV_per_atom": 3, "magnetic_order": "none"}, "notes_on_the_results": {"notes": ["At Sr1, Sr2 and Ag, a coarser mesh of k-points may change the gradient by up to a quarter, or by 0.04 × 10²¹ V/m² where it is small.", "Where the asymmetry is near 1, Vzz's sign and axis say little."]}, "run_times": {"this_property": ["r²SCAN single point with electric field gradients, 2 runs (4 atoms): 23 s (3,240 k-points) and 49 s (8,400 k-points) on 16 vCPUs (AMD EPYC)."]}}